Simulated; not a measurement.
{"formula": "VPt3", "space_group": "I4/mmm", "property": "relaxed structure and ground state", "method": {"name": "MS2", "program": "VASP 6.6.1", "in_general": "The crystal is relaxed with density functional theory in VASP, a plane-wave PAW code, using MS2, a meta-GGA functional, with spin. DFT starts from a learned potential's guess (PET-MAD or PET-OMat) where that lies near the starting structure, and from the starting structure too where the guess goes far. A few collinear magnetic orders are tried wherever a moment survives, and the relaxation keeps the starting symmetry unless such an order lowers it. All this is at 0 K, for perfectly ordered crystals, without zero-point energy, spin–orbit coupling, a Hubbard U or long-range dispersion forces. VASP gives the energies, forces and stresses, and our own optimiser moves the atoms and the cell, with the stress corrected for the finite cutoff. In our tests, runs on one structure settled in states up to 0.17 eV per atom apart, and volumes were up to 8% too small.", "caveats": ["In our tests on magnetic metals, MS2's runs in VASP on one structure settled in states up to 0.17 eV per atom apart."]}, "structure": {"cell": {"a": 3.832, "c": 7.861}, "sites": [["V", "2a", 0, 0, 0], ["Pt", "2b", 0, 0, 0.5], ["Pt", "4d", 0, 0.5, 0.25]], "relaxed_in": "MS2", "starting_structure": "a measured one from the Crystallography Open Database", "before_relaxation": {"space_group": "I4/mmm", "cell": {"a": 3.861, "c": 7.824}, "sites": [["V", "2a", 0, 0, 0], ["Pt", "2b", 0, 0, 0.5], ["Pt", "4d", 0, 0.5, 0.25]]}}, "values": {"volume_Å3_per_atom": 14.43, "density_g_per_cm3": 18.31, "formation_energy_eV_per_atom": -0.512, "band_gap_eV": 0.0, "magnetic_order": "ferromagnetic", "net_spin_moment_μB_per_formula_unit": 1.03, "largest_atomic_spin_moment_μB": 1.11}, "measured": ["Measured at an unlisted temperature: a = 3.861 Å and c = 7.824 Å (Dwight et al., Acta Crystallographica 14, 75, 1961; COD 2311011). The relaxed volume is 1.0% smaller."], "notes_on_the_results": {"notes": ["Relaxed VPt₃: space group I4/mmm, 4 atoms in the primitive cell, 14.43 Å³ per atom, 18.31 g/cm³", "Neighbours: V has 12 Pt (4 at 2.71 and 8 at 2.74 Å) [cuboctahedron]. Pt1 has 4 V at 2.71 Å and 8 Pt at 2.74 Å [cuboctahedron]. Pt2 has 8 Pt (4 at 2.71 and 4 at 2.74 Å) and 4 V at 2.74 Å [cuboctahedron]. The shortest V–V distance is 3.83 Å.", "Formation energy: −0.512 eV per atom, from bcc V (space group Im-3m) and fcc Pt (space group Fm-3m).", "Magnetism: undecided, since the lowest states are too close to rank with confidence. One has opposed spins and no net moment, and the results here are for another, which is ferromagnetic, with a net moment of 1.03 μB per formula unit (μ₀M = 0.209 T). The moments within atomic spheres, whose radii are about 0.4 of each atom's shortest bond and so grow with it, are V 1.11, Pt1 −0.08, Pt2 −0.05 μB.", "This is the lowest state found from six collinear starts. On the structure relaxed from parallel spins, rougher runs with fewer k-points give the states these energies in meV per V, by the share of V–V pairs that are opposed: parallel, 0; none at 3.83 Å and all at 4.77 Å, +11.2; all at 3.83 Å and half at 4.77 Å, +11.4; half at 3.83 Å and half at 4.77 Å, +23. With each relaxed and with the full k-points, the best other state lies 5.3 meV per V higher. The list leaves out further states, from +31 up.", "Band gap (MS2): none, so it is a metal. The density of states at the Fermi level, averaged over about 0.1 eV, is 0.74 per eV per atom. Its spin polarisation is 37%, in favour of the majority spin."]}, "run_times": {"this_calculation": ["The learned potential PET-OMat, first guess at the structure, which DFT may not use (4 atoms): 9 s on 4 vCPUs (Intel Xeon).", "VASP, MS2 single point, 8 runs (light settings): from 1.8 min (4 atoms, 400 k-points) to 20 min (8 atoms, 216 k-points, spin-polarised) on 4 vCPUs, summing to 55 min.", "VASP, MS2 single point, 6 runs (spin-polarised): from 11 min (8 atoms, 256 k-points, light settings) to 4.4 h (8 atoms, 980 k-points) on 16 vCPUs, summing to 7.9 h.", "The learned potential PET-OMat, finite-difference Hessian to precondition DFT's relaxation, 8 runs: from 7 s (4 atoms) to 13 s (8 atoms) on 4 vCPUs, summing to 77 s.", "VASP, MS2 relaxation, 7 runs (spin-polarised): from 8.6 min (4 atoms, 400 k-points, 3 steps) to 88 min (8 atoms, 192 k-points, 4 steps) on 16 vCPUs, summing to 4.1 h.", "VASP, MS2 relaxation, 2 runs (8 atoms, spin-polarised): 98 min (400 k-points, 4 steps) and 3.0 h (980 k-points, 3 steps) on 32 vCPUs (AMD EPYC).", "VASP, MS2 single point with band energies (4 atoms, 1,960 k-points, bands at 199 k-points, spin-polarised): 16 min on 16 vCPUs (AMD EPYC).", "Together these used 348 vCPU-hours."]}}